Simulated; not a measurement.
{"formula": "Y2RuRh", "space_group": "P4/mmm", "property": "orbital make-up of the electronic states", "method": {"name": "r²SCAN, with Löwdin's projections of the states", "program": "our DFT code", "known_error": "In our tests on 61 crystals, our DFT code and VASP agreed within 0.05 eV on a centre and 1 point on a share nine times in ten, but another choice of orbitals often changes a share by 10 to 60% of itself, and typically moves a centre by 0.1 eV, or by 0.3 for an early metal's d and 0.7 for a metal's p."}, "notes": ["Our DFT code projects the states on free atoms' orbitals, made orthogonal by Löwdin's method, and our own script averages over energy, so counts and shares are approximate.", "A shell's centre is the mean energy of the middle 80% of its filled states, over all its element's atoms, and its marks are the means around their 10% and 90% points. Its count includes its share of the bonds, so a formally empty shell has one too.", "Energies are from the Fermi level, and states are counted down to −12 eV, or −17 for Y 4d. A shell may have gaps between its marks, so its centre is a mean and needn't be a level. Weight in a distant band can pull a mark far out, and the centre too.", "Densities of states are of both spins, and are converged to about 5%, except beside narrow peaks and in dips. Those at the Fermi level are averaged over about 0.1 eV, so beside a steep edge they take in its tail.", "The rest of the states lies in shells that aren't named, such as most elements' outer s, or in no orbital, as between the atoms. Most metals' empty p shells aren't projected on, so their neighbours' counts and shares take in part of that weight.", "The d shell of Y is wide enough to take in part of the neighbours' states, so its weight in the filled states and at the Fermi level can be too high."], "values": {"filled_shells": {"Y 4d": {"electrons_per_atom": 2.0, "centre_eV": -2.02, "lower_mark_eV": -3.3, "upper_mark_eV": -0.5}, "Ru 4d": {"electrons_per_atom": 7.5, "centre_eV": -1.45, "lower_mark_eV": -2.7, "upper_mark_eV": -0.6}, "Rh 4d": {"electrons_per_atom": 8.5, "centre_eV": -2.2, "lower_mark_eV": -3.1, "upper_mark_eV": -1.0}}, "states_at_the_fermi_level_per_eV_per_atom": 0.47, "mean_states_per_eV_per_atom_in_ranges_from_the_fermi_level": {"−1.5 to 0 eV": 1.32, "−0.3 to 0 eV": 0.58, "0 to 0.3 eV": 0.4, "0 to 1.5 eV": 0.41}, "shares_at_the_fermi_level_percent": {"Y 4d": 35, "Ru 4d": 22, "Rh 4d": 20, "the rest": 23}, "states_at_the_fermi_level_per_eV_per_atom_of_its_element": {"Y 4d": 0.33, "Ru 4d": 0.4, "Rh 4d": 0.37}}, "structure": {"cell": {"a": 3.408, "c": 6.781}, "sites": [["Y", "2g", 0, 0, 0.2467], ["Ru", "1c", 0.5, 0.5, 0], ["Rh", "1d", 0.5, 0.5, 0.5]], "relaxed_in": "r²SCAN", "starting_structure": "a calculated one from the Open Quantum Materials Database"}, "ground_state": {"method": "r²SCAN", "program": "our DFT code", "energy_above_hull_meV_per_atom": 3, "magnetic_order": "none"}, "notes_on_the_results": {"notes": ["Within 1.5 eV of the Fermi level the density of states, per eV and atom and averaged over about 0.1 eV, is highest (1.96) at −1.15 eV. Within 1.5 eV of the Fermi level it is lowest (0.20) at +0.60 eV."]}, "run_times": {"this_property": ["Our DFT code, r²SCAN single point with density of states (4 atoms, 600 k-points, 3,610-point k-mesh for the density of states): 17 s on 4 vCPUs (AMD EPYC)."]}}